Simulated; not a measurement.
{"formula": "Rh2TiSn", "space_group": "I4/mmm", "property": "relaxed structure and ground state", "method": {"name": "SCAN", "program": "VASP 6.6.1", "in_general": "The crystal is relaxed with density functional theory in VASP, a plane-wave PAW code, using SCAN, a meta-GGA functional, with spin. DFT starts from a learned potential's guess (PET-MAD or PET-OMat) where that lies near the starting structure, and from the starting structure too where the guess goes far. A few collinear magnetic orders are tried wherever a moment survives, and the relaxation keeps the starting symmetry unless such an order lowers it. All this is at 0 K, for perfectly ordered crystals, without zero-point energy, spin–orbit coupling, a Hubbard U or long-range dispersion forces. VASP gives the energies, forces and stresses, and our own optimiser moves the atoms and the cell, with the stress corrected for the finite cutoff."}, "structure": {"cell": {"a": 4.096, "c": 7.318}, "sites": [["Rh", "4d", 0, 0.5, 0.25], ["Ti", "2a", 0, 0, 0], ["Sn", "2b", 0, 0, 0.5]], "relaxed_in": "SCAN", "starting_structure": "a calculated one from the Open Quantum Materials Database", "before_relaxation": {"space_group": "I4/mmm", "cell": {"a": 4.146, "c": 7.364}, "sites": [["Rh", "4d", 0, 0.5, 0.25], ["Ti", "2a", 0, 0, 0], ["Sn", "2b", 0, 0, 0.5]]}}, "values": {"volume_Å3_per_atom": 15.35, "density_g_per_cm3": 10.07, "formation_energy_eV_per_atom": -0.832, "band_gap_eV": 0.0, "magnetic_order": "none"}, "notes_on_the_results": {"notes": ["Relaxed Rh₂TiSn: space group I4/mmm, 4 atoms in the primitive cell, 15.35 Å³ per atom, 10.07 g/cm³", "Neighbours: Rh has 4 Ti at 2.75 Å, 4 Sn at 2.75 Å and 4 Rh at 2.90 Å [cuboctahedron]. Ti has 8 Rh at 2.75 Å and 4 Sn at 2.90 Å [cuboctahedron]. Sn has 8 Rh at 2.75 Å and 4 Ti at 2.90 Å [cuboctahedron].", "Formation energy: −0.832 eV per atom, from fcc Rh (space group Fm-3m), ω-Ti (space group P6/mmm, ferrimagnetic in SCAN, unlike the real metal; SCAN puts this form 27 meV per atom lower than hcp Ti) and grey Sn (space group Fd-3m).", "Magnetism: no moments. No lower state came from starting with parallel spins.", "Band gap (SCAN): none, as the valence and conduction bands overlap, by at least 0.65 eV. The density of states at the Fermi level, averaged over about 0.1 eV, is 0.29 per eV per atom."]}, "run_times": {"this_calculation": ["The learned potential PET-MAD, first guess at the structure, which DFT may not use (4 atoms): 10 s on 4 vCPUs (Intel Xeon).", "VASP, SCAN single point, 3 runs (4 atoms, light settings): from 69 s (432 k-points) to 2.6 min (432 k-points, spin-polarised) on 4 vCPUs (AMD EPYC), summing to 5.0 min.", "The learned potential PET-OMat, finite-difference Hessian to precondition DFT's relaxation, 2 runs (4 atoms): 7 to 8 s each on 4 vCPUs (Intel Xeon).", "VASP, SCAN relaxation (4 atoms, 7×7×7 k-mesh, 3 steps): 4.0 min on 4 vCPUs (AMD EPYC).", "VASP, SCAN relaxation (4 atoms, 2,025 k-points, 3 steps): 6.8 min on 16 vCPUs (AMD EPYC).", "VASP, SCAN single point with band energies (4 atoms, 800 k-points, bands at 733 k-points): 23 min on 4 vCPUs (AMD EPYC).", "Together these used 4.0 vCPU-hours."]}}